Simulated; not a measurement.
{"material": "amorphous SiO₂/largely crystalline HfO₂ with an oxide layer of 75% V and 25% Nb", "family": "dipole layers between amorphous silica and largely crystalline hafnia", "design": {"dopant": "V", "codopant": "Nb", "share": 25}, "added_cations_1e14_per_cm2": {"Nb": 1.81, "V": 5.44}, "method": "Learned potentials made this structure. NEP89 quenched the two films, and PET-MAD relaxed them, and then, with every mass set to 25 u, melted the middle of the stack at 5000 K, held it at 3200 K for 4.5 ps, cooled it to 1400 K in 9 ps and then to 100 K, and relaxed it. r²SCAN at 500 eV (PAW, Γ point, dipole correction) then relaxed it for up to 12 steps, towards 0.12 eV/Å. Atoms tagged 0 stayed where the potentials put them, and those tagged 2 moved as one body. The undoped stacks' and crystalline oxides' values were calculated beforehand in the DFT code, with the same PAW files. A threshold shift is the vacuum step of a blank, which is the same stack with a layer of HfO₂, less this stack's.", "check_against_measurements": "This method missed its check: for six elements, differences between mean shifts were 0.32 V off, where 0.25 was allowed and predicting no change gives 0.44. That supports a large change's direction, and not its size. The other quantities are unchecked. No measured shift was compared for Nb. No measured shift was compared for V.", "limits": "There is no silicon channel, gate metal or fixed charge, and the layer was put at the interface by hand. The potentials have no explicit long-range electrostatics. PET-MAD's energies favour large dipoles more than r²SCAN's do, so it probably exaggerates differences between layers. The slab's free faces can set its gap. The melt's height is fixed by an assumed volume for each oxide, which the added thickness mostly repeats.", "note": "This is one small glass. Its step scatters from glass to glass by 0.6 to 1.2 V, depending on the layer, so only the mean of many is a prediction. A state's shares are as the DFT code divides it among the atoms, and another division would give other shares.", "zero_of_the_shifts": "The blank only adds HfO₂ to HfO₂, which should shift nothing, yet its vacuum step lies 0.26 ± 0.05 V from that of the stack with no layer, for an unknown cause. So the zero of these shifts is unsure by about that much, and those from the blank were mostly more negative than the measured ones.", "threshold_shift_of_all_cells_V": {"mean": -0.271, "standard_error": 0.072, "cells": 125, "mean_from_the_stack_with_no_layer": -0.012}, "r2SCAN": {"vacuum_step_hafnia_less_silica_eV": -0.711, "slab_gap_eV": 1.824, "highest_filled_state_shares": {"O": 0.96, "Si": 0.0, "Hf": 0.04, "Nb": 0.0, "V": 0.0}, "lowest_empty_state_shares": {"O": 0.28, "Si": 0.0, "Hf": 0.04, "Nb": 0.0, "V": 0.68}, "threshold_shift_V": -0.933, "largest_force_left_eV_per_angstrom": 0.111, "dopants": {"Nb": {"effective_coordination_number": 4.79, "oxygen_bond_angstrom": 1.909, "share_of_its_oxygens_on_Si": 0.4, "share_of_its_oxygens_on_Hf": 0.1}, "V": {"effective_coordination_number": 4.01, "oxygen_bond_angstrom": 1.724, "share_of_its_oxygens_on_Si": 0.04, "share_of_its_oxygens_on_Hf": 0.76}}, "Si_O_Si_bridges": 44, "oxygens_on_one_Si": 8, "O_O_bonds": 0}, "structure_from_the_learned_potentials": {"cell_angstrom": [10.5, 10.5, 30.0], "elements": "O O O O O O Si Si Si O O O Si O Si Si Si Si O O O O O Si O O O Si O O Si O O O Si O O O Si O O Si O O O O O Si Si O Si O O O O O Si O O Si O Si O Si Si Si O O Si O O O O Hf Hf O Hf Hf O O Hf O O O Hf O O O O O O O Hf O Hf O O O O O Hf Hf O O O Hf Hf Hf O Hf O Hf O O O Hf O Hf O O O O O Hf O O O O O Hf O O Hf O Hf O O O Hf O O Hf Hf O O O Nb O O Nb O O O O O O O O O O V V O V V O V O O O V O", "tags": "1100110000001101000110000111010110110110110000010000101110000101010101111222211212222121212221212122212221121111211212122121111222121111111122121111111111111111111111111111", "positions_angstrom": [[0.839, 7.194, 11.276], [3.291, 5.38, 10.734], [2.245, 6.961, 5.982], [9.739, 0.756, 5.195], [1.28, 1.202, 11.199], [7.562, 9.947, 9.794], [4.377, 3.445, 6.763], [8.325, 4.834, 6.543], [2.793, 5.748, 6.91], [3.972, 4.904, 6.131], [1.731, 2.239, 8.833], [9.006, 8.667, 5.523], [5.666, 0.411, 11.93], [3.74, 4.18, 15.905], [6.05, 4.673, 8.771], [8.18, 9.594, 11.289], [5.438, 9.182, 6.599], [8.047, 7.608, 6.32], [8.058, 1.578, 6.966], [3.104, 2.934, 11.143], [3.382, 7.827, 10.538], [2.16, 9.079, 7.732], [0.265, 2.458, 6.772], [9.608, 6.411, 8.554], [4.755, 3.789, 8.323], [6.84, 3.828, 9.903], [2.813, 7.338, 13.123], [0.629, 10.267, 11.214], [3.973, 8.956, 5.924], [6.296, 1.891, 11.78], [6.451, 1.424, 6.843], [5.325, 4.244, 12.006], [9.531, 2.109, 13.386], [10.213, 9.863, 7.402], [9.762, 6.833, 11.432], [0.507, 3.594, 11.042], [1.187, 9.284, 5.324], [5.497, 6.075, 9.459], [3.718, 4.277, 11.841], [9.506, 5.06, 7.656], [9.372, 6.023, 10.081], [2.234, 7.895, 11.707], [5.422, 9.258, 8.242], [1.712, 4.614, 7.382], [3.032, 2.526, 6.649], [6.487, 8.022, 6.193], [5.645, 2.652, 6.131], [3.92, 6.484, 9.728], [9.346, 2.083, 6.105], [3.34, 6.514, 8.222], [2.411, 8.58, 6.196], [6.914, 4.845, 7.39], [6.949, 9.943, 12.296], [8.411, 7.38, 7.929], [0.614, 9.542, 9.802], [9.559, 10.429, 11.585], [1.681, 2.558, 10.463], [0.404, 7.352, 8.325], [8.251, 6.157, 5.606], [1.647, 2.975, 7.404], [6.047, 0.08, 6.04], [2.126, 7.605, 14.577], [5.942, 1.275, 8.376], [6.652, 3.445, 11.486], [10.173, 9.781, 5.781], [6.061, 10.368, 9.219], [8.738, 3.546, 5.622], [5.092, 10.482, 10.482], [0.667, 8.96, 8.346], [8.04, 3.817, 12.196], [1.734, 9.424, 12.1], [2.844, 8.933, 15.257], [3.638, 3.576, 18.75], [2.026, 4.377, 23.273], [9.023, 4.371, 23.279], [0.274, 0.236, 22.981], [0.279, 6.961, 24.374], [7.259, 8.7, 20.471], [3.021, 8.875, 18.703], [7.277, 5.486, 22.994], [5.015, 4.498, 17.48], [7.277, 0.237, 22.988], [5.528, 5.817, 24.805], [0.258, 2.957, 22.79], [3.775, 1.708, 24.374], [0.667, 3.853, 18.844], [2.024, 0.568, 24.791], [7.037, 6.757, 20.191], [5.523, 3.005, 24.758], [1.909, 9.402, 21.102], [2.034, 8.261, 24.737], [3.793, 8.21, 22.786], [0.27, 1.709, 24.373], [4.958, 0.241, 15.347], [3.784, 6.963, 24.373], [4.198, 6.167, 18.055], [9.03, 8.258, 24.751], [0.379, 1.353, 18.218], [2.03, 5.821, 24.797], [2.018, 3.007, 24.74], [5.529, 9.622, 23.269], [0.426, 4.937, 20.46], [9.026, 0.563, 24.799], [3.779, 0.237, 22.979], [5.534, 8.259, 24.749], [9.25, 0.174, 18.094], [6.587, 1.629, 18.917], [5.529, 4.372, 23.282], [1.314, 3.257, 16.395], [3.94, 3.055, 20.715], [2.812, 1.393, 19.911], [3.129, 0.237, 14.327], [5.521, 0.562, 24.797], [9.536, 1.373, 16.089], [2.934, 2.262, 14.355], [7.273, 1.709, 24.381], [7.781, 0.083, 19.614], [9.025, 9.622, 23.272], [6.459, 3.836, 18.892], [9.032, 5.815, 24.803], [3.783, 2.958, 22.793], [0.713, 4.044, 13.968], [3.781, 5.485, 22.989], [3.683, 10.06, 20.104], [10.007, 9.234, 16.729], [7.269, 0.102, 17.039], [1.066, 0.478, 14.358], [9.017, 3.006, 24.757], [7.271, 2.956, 22.796], [2.027, 9.626, 23.266], [9.138, 8.989, 21.213], [0.276, 5.483, 22.988], [3.445, 7.702, 17.191], [2.134, 4.257, 21.146], [2.069, 2.388, 18.169], [9.061, 4.511, 21.064], [6.55, 5.491, 16.53], [0.538, 6.937, 20.221], [7.158, 4.889, 20.442], [5.377, 4.438, 21.201], [0.273, 8.208, 22.788], [7.282, 6.962, 24.38], [9.874, 3.137, 17.284], [7.283, 8.207, 22.791], [5.197, 8.486, 16.807], [7.52, 8.321, 15.475], [9.967, 3.914, 12.626], [0.002, 9.396, 19.256], [5.426, 1.758, 20.505], [9.504, 8.36, 15.259], [4.372, 0.22, 12.854], [8.483, 2.144, 18.351], [8.738, 3.932, 15.73], [8.898, 4.938, 18.052], [5.564, 2.342, 17.081], [3.015, 1.108, 16.807], [9.07, 9.934, 14.185], [2.36, 6.588, 15.797], [5.024, 0.179, 18.449], [9.638, 5.824, 12.674], [6.84, 8.928, 16.908], [8.252, 5.33, 16.529], [5.443, 9.41, 20.978], [9.936, 0.898, 14.49], [2.475, 3.778, 14.818], [3.089, 4.576, 13.308], [4.696, 0.886, 16.858], [8.704, 8.063, 11.518], [7.601, 8.353, 18.301], [0.557, 7.893, 14.273], [0.345, 8.599, 20.673], [9.274, 6.546, 15.855]]}, "structure_after_r2SCAN": {"cell_angstrom": [10.5, 10.5, 30.0], "elements": "O O O O O O Si Si Si O O O Si O Si Si Si Si O O O O O Si O O O Si O O Si O O O Si O O O Si O O Si O O O O O Si Si O Si O O O O O Si O O Si O Si O Si Si Si O O Si O O O O Hf Hf O Hf Hf O O Hf O O O Hf O O O O O O O Hf O Hf O O O O O Hf Hf O O O Hf Hf Hf O Hf O Hf O O O Hf O Hf O O O O O Hf O O O O O Hf O O Hf O Hf O O O Hf O O Hf Hf O O O Nb O O Nb O O O O O O O O O O V V O V V O V O O O V O", "tags": "1100110000001101000110000111010110110110110000010000101110000101010101111222211212222121212221212122212221121111211212122121111222121111111122121111111111111111111111111111", "positions_angstrom": [[0.842, 7.176, 11.256], [3.303, 5.381, 10.737], [2.245, 6.961, 5.982], [9.739, 0.756, 5.195], [1.284, 1.199, 11.185], [7.558, 9.949, 9.792], [4.377, 3.445, 6.763], [8.325, 4.834, 6.543], [2.793, 5.748, 6.91], [3.972, 4.904, 6.131], [1.731, 2.239, 8.833], [9.006, 8.667, 5.523], [5.651, 0.403, 11.924], [3.743, 4.081, 15.896], [6.05, 4.673, 8.771], [8.177, 9.597, 11.286], [5.438, 9.182, 6.599], [8.047, 7.608, 6.32], [8.058, 1.578, 6.966], [3.113, 2.934, 11.13], [3.384, 7.829, 10.521], [2.16, 9.079, 7.732], [0.265, 2.458, 6.772], [9.608, 6.411, 8.554], [4.755, 3.789, 8.323], [6.839, 3.821, 9.898], [2.819, 7.322, 13.091], [0.625, 10.269, 11.206], [3.973, 8.956, 5.924], [6.284, 1.882, 11.771], [6.451, 1.424, 6.843], [5.333, 4.241, 12.008], [9.584, 2.069, 13.333], [10.213, 9.863, 7.402], [9.764, 6.828, 11.427], [0.513, 3.596, 11.04], [1.187, 9.284, 5.324], [5.502, 6.076, 9.457], [3.725, 4.271, 11.842], [9.506, 5.06, 7.656], [9.359, 6.027, 10.077], [2.232, 7.89, 11.686], [5.422, 9.258, 8.242], [1.712, 4.614, 7.382], [3.032, 2.526, 6.649], [6.487, 8.022, 6.193], [5.645, 2.652, 6.131], [3.926, 6.483, 9.725], [9.346, 2.083, 6.105], [3.34, 6.514, 8.222], [2.411, 8.58, 6.196], [6.914, 4.845, 7.39], [6.936, 9.936, 12.284], [8.411, 7.38, 7.929], [0.59, 9.537, 9.798], [9.555, 10.44, 11.575], [1.686, 2.559, 10.462], [0.404, 7.352, 8.325], [8.251, 6.157, 5.606], [1.647, 2.975, 7.404], [6.047, 0.08, 6.04], [2.131, 7.559, 14.548], [5.942, 1.275, 8.376], [6.65, 3.434, 11.481], [10.173, 9.781, 5.781], [6.056, 10.369, 9.219], [8.738, 3.546, 5.622], [5.081, 10.476, 10.474], [0.667, 8.96, 8.346], [8.04, 3.792, 12.195], [1.726, 9.414, 12.08], [2.845, 8.877, 15.242], [3.634, 3.485, 18.699], [2.004, 4.206, 23.224], [9.001, 4.2, 23.231], [0.252, 0.065, 22.933], [0.257, 6.79, 24.326], [7.24, 8.573, 20.415], [3.03, 8.765, 18.665], [7.255, 5.315, 22.946], [5.051, 4.392, 17.456], [7.255, 0.066, 22.94], [5.506, 5.646, 24.757], [0.236, 2.787, 22.742], [3.753, 1.537, 24.326], [0.67, 3.724, 18.786], [2.002, 0.397, 24.743], [7.055, 6.622, 20.167], [5.501, 2.834, 24.71], [1.884, 9.257, 21.055], [2.012, 8.09, 24.689], [3.771, 8.039, 22.737], [0.248, 1.538, 24.325], [5.028, 0.178, 15.274], [3.762, 6.792, 24.325], [4.274, 6.091, 17.986], [9.008, 8.087, 24.703], [0.41, 1.231, 18.128], [2.008, 5.65, 24.749], [1.996, 2.836, 24.692], [5.508, 9.452, 23.221], [0.408, 4.78, 20.426], [9.004, 0.392, 24.75], [3.757, 0.066, 22.931], [5.512, 8.088, 24.7], [9.278, 0.067, 18.072], [6.609, 1.512, 18.91], [5.507, 4.201, 23.233], [1.322, 3.161, 16.323], [3.911, 2.939, 20.67], [2.809, 1.274, 19.825], [3.145, 0.203, 14.351], [5.499, 0.392, 24.748], [9.534, 1.275, 16.029], [2.914, 2.221, 14.286], [7.251, 1.538, 24.333], [7.8, -0.039, 19.577], [9.003, 9.451, 23.224], [6.49, 3.743, 18.868], [9.01, 5.644, 24.754], [3.761, 2.787, 22.744], [0.723, 4.047, 13.948], [3.759, 5.314, 22.941], [3.675, 9.939, 20.073], [9.922, 9.117, 16.68], [7.251, 0.012, 17.014], [1.063, 0.401, 14.342], [8.995, 2.835, 24.708], [7.249, 2.785, 22.748], [2.006, 9.456, 23.217], [9.122, 8.837, 21.162], [0.254, 5.312, 22.94], [3.441, 7.599, 17.152], [2.113, 4.102, 21.099], [2.091, 2.276, 18.09], [9.046, 4.362, 21.018], [6.56, 5.323, 16.409], [0.51, 6.78, 20.187], [7.136, 4.768, 20.462], [5.336, 4.31, 21.156], [0.251, 8.037, 22.74], [7.26, 6.792, 24.332], [9.869, 3.043, 17.23], [7.261, 8.036, 22.742], [5.142, 8.487, 16.748], [7.474, 8.215, 15.422], [9.97, 3.903, 12.622], [-0.007, 9.245, 19.204], [5.414, 1.645, 20.462], [9.462, 8.278, 15.177], [4.356, 0.208, 12.846], [8.511, 2.034, 18.306], [8.77, 3.792, 15.613], [8.928, 4.855, 17.901], [5.578, 2.228, 17.061], [3.073, 0.999, 16.703], [9.049, 9.866, 14.125], [2.354, 6.506, 15.739], [5.036, 0.072, 18.435], [9.631, 5.819, 12.664], [6.809, 8.842, 16.852], [8.262, 5.204, 16.378], [5.43, 9.273, 20.928], [9.934, 0.83, 14.435], [2.468, 3.726, 14.804], [3.099, 4.56, 13.31], [4.762, 0.75, 16.819], [8.717, 8.07, 11.521], [7.514, 8.236, 18.264], [0.566, 7.87, 14.25], [0.325, 8.448, 20.632], [9.253, 6.434, 15.683]]}, "run_times": ["melt and quench of 2 cells with the learned potential PET-MAD, 64 runs (172 atoms): 3,737 to 7,446 s each on 4 vCPUs (AMD EPYC, Intel Xeon).", "r²SCAN relaxation, 128 runs (172 atoms): 113 to 1,363 s each on 16 vCPUs (AMD EPYC, Intel Xeon).", "HSE06 single point, 4 runs (172 atoms): 660 to 1,230 s each on 16 vCPUs (AMD EPYC, Intel Xeon)."]}